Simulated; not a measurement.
{"film": "amorphous InGaZnO₄ of low density (4.75 g/cm³)", "defect": "one or two trapped holes", "method": "Plane-wave PAW DFT in our DFT code, at the one k-point (¼, ¼, ¼) and at the film's own fixed lattice. r²SCAN found the structures, with the middle of a smooth cutoff at 330 eV in the searches and then at 540 eV. HSE06, DD-PBE0 and HISS are single points at those structures, at 510 eV. DD-PBE0 has 1/ε∞ = 0.337 of exact exchange, by the film's calculated ε∞, and HISS is a double range-separated hybrid. An even number of electrons was relaxed without spin, and then tested for a lower magnetic state in r²SCAN, but not in the hybrids. \"HSE06, relaxed\" is no single point, but has each structure converged again in HSE06. At each charge DFT relaxed starting structures about the site. Where a first round of those gave a form of the wanted sort, with an even number of electrons, a learned potential proposed more. The lowest form of that sort was taken, which needn't be the lowest in the cell. Where hops were searched, it then settled, step by step, into any lower minimum that it reaches with its charge kept, either over less than 0.2 eV or, if that minimum is no hop away, by a way no higher than its lowest hop. The film wasn't annealed about it. No atom comes or goes, and charge 0 is the perfect film. At +2 two O are bonded, as a peroxide. The first starts lay within about 3.5 Å of the chosen O, and were followed wherever they relaxed to. At +1 one hole is trapped, within 4.2 Å of the chosen O, and may lie on other atoms. A single hole counts as trapped if two atoms have at least 0.45 of its spin in r²SCAN, by Hirshfeld's moments. r²SCAN tends to spread a hole, and to distort the film too little about it. It may find none where a hybrid would, and the hybrids' single points may bind one too weakly. That, or a missed form, would make the correlation energy U too low. So a hole was also relaxed in HSE06 directly, with the metals pushed back from one O near the defect, and the spin set there. It began from r²SCAN's lowest minimum, or from the form with no hole, and r²SCAN's starts may include its result. In \"HSE06, relaxed\", levels and comparisons between sites take the lower of the two forms, unless that hole went over 4.2 Å away. Where it's over 0.1 eV the lower, those comparisons leave out the other methods' values that involve this charge, as a film's means always do. They leave out those values in every method where HSE06's hole didn't stay at the defect, and r²SCAN's lies over 0.2 eV above one that spread or went elsewhere. A formation energy has the Fermi level at the same method's conduction edge and has Kumagai and Oba's correction for a charge's images. A level (q/q′) is the Fermi level at which those charges' lowest forms tie. Unless they say otherwise, levels are counted from the same method's conduction edge in the perfect cell, with its atoms at rest, so a positive one is in the band. The valence edge is that cell's highest filled level, and a level under it means that the holes would rather be in the band. Two charges' forms may lie at different places, and what is calculated from both then includes the energy of that move. A site that has no such form, as one that traps nothing, has no value. Two sites that lead to one form count once. Each quantity is over the sites that have it in all the methods shown, if there are at least four, and a method that lacks over a fifth of its sites isn't shown. Any groups are by the metals about the defect's anion, or for a level or a filling about the O that was taken out.", "film's_making": "The film is modelled by 8 cubic, periodic and stoichiometric cells of 168 atoms, with no surface and no hydrogen of their own. A learned potential cooled each from a melt, at 10 K/ps from 1,900 to 700 K, in a swollen box that it then released, which left it less dense, with wider voids. r²SCAN relaxed the cells to zero pressure, though a cube keeps a shear stress of about 1 GPa, and aged them: it put a vacancy (neutral, and +2) or a proton at each O, or a hydride beside each metal atom, relaxed, undid that and relaxed again, and kept any form that was over 0.04 eV lower with no O–O or metal–metal bond. A wider search can still find lower ones. A sputtered or ALD film isn't made so, and its structure may differ.", "known_errors": {"levels": "At 30 sites of ten such defects in three compositions, r²SCAN's search was repeated with up to twice the starts and other random shakes. Of their 55 forms, 51 kept their energy within 0.05 eV. The other four differed by 0.3 to 0.5 eV (20 to 35% of r²SCAN's mean gap), two each way, so a search can miss a lower form. In cells four times as large, relaxed again in r²SCAN at the lower cutoff and with no new search, 55 formation energies moved by 0.13 eV, and 39 levels by 0.12 (root mean squares; both about 9% of that gap). Those of charged added O, of two holes and of two trapped electrons moved by up to 0.5. One lone hole spread further there. At the same structures, 16 r²SCAN levels differed in VASP by 0.04 eV, and 47 formation energies by 0.08 (root mean squares; 3 and 6% of that gap). From each method's conduction edge, 27 two-electron levels of added O, and of N, F or Cl in an O's place, lay on average 0.60 eV higher in r²SCAN than in the RPA with G₀W₀'s edge, and 0.42 higher in HSE06 (20 and 14% of G₀W₀'s gap). DD-PBE0's and HISS's differed from the RPA's by 2 and 4% of it (root mean squares)."}, "lab_check": {"levels": "No energy or level of this defect in an amorphous film was compared with a measurement, so those and their trends with composition are unchecked. We found no sound measured energy of a peroxide of In, Ga or Zn. In crystals, the enthalpies of making Li₂O₂, SrO₂ and BaO₂ from their metals' oxides and O₂ were compared with measured ones, at 298 K and with r²SCAN's harmonic modes. HSE06's were too high by 0.29 eV for each added O (a root mean square; 49% of their size), which misses our bar of 0.2 eV, DD-PBE0's by 49%, HISS's by 41% and r²SCAN's by 27%. HSE06's changes between metals were off by 17% of the measured changes, within our bar of 50%. In crystalline β-Ga₂O₃ a spin resonance is put down to a hole that traps itself on one O, though that is disputed. r²SCAN's search found none there, which is a miss. HSE06's direct relaxation was added after that, and so doesn't count, but traps one, with its level 0.14 eV (3% of the gap) over the valence edge. HSE06's gap of amorphous InGaZnO₄ is 21% under measured ones, and DD-PBE0's and HISS's are 8 to 9% over."}, "density_g/cm³": 4.75, "sites": "8 in 8 cells, each an O that was chosen for having the largest share of its cell's highest filled level in r²SCAN", "mean_gap_eV": {"r²SCAN": 1.49, "HSE06": 2.61, "DD-PBE0": 4.15, "HISS": 3.47, "HSE06, relaxed": 2.66}, "sites_with_a_form_from_r²SCAN's_search,_by_charge": {"+2": 8, "+1": 6}, "the level (+2/0) from the conduction edge, in eV": {"sites": 7, "mean": {"r²SCAN": -1.74, "HSE06": -1.92, "DD-PBE0": -2.56, "HISS": -2.31, "HSE06, relaxed": -1.94}, "standard_deviation": {"r²SCAN": 0.1, "HSE06": 0.1, "DD-PBE0": 0.13, "HISS": 0.14, "HSE06, relaxed": 0.1}, "least": {"r²SCAN": -1.87, "HSE06": -2.06, "DD-PBE0": -2.71, "HISS": -2.48, "HSE06, relaxed": -2.08}, "most": {"r²SCAN": -1.62, "HSE06": -1.79, "DD-PBE0": -2.37, "HISS": -2.11, "HSE06, relaxed": -1.82}}, "the level (+2/+1) from the conduction edge, in eV": {"sites": 7, "mean": {"HSE06, relaxed": -1.68}, "standard_deviation": {"HSE06, relaxed": 0.31}, "least": {"HSE06, relaxed": -2.09}, "most": {"HSE06, relaxed": -1.18}}, "the level (+1/0) from the conduction edge, in eV": {"sites": 8, "mean": {"HSE06, relaxed": -2.2}, "standard_deviation": {"HSE06, relaxed": 0.19}, "least": {"HSE06, relaxed": -2.52}, "most": {"HSE06, relaxed": -1.9}}, "the level (+2/0) over the valence edge, in eV": {"sites": 7, "mean": {"r²SCAN": -0.25, "HSE06": 0.69, "DD-PBE0": 1.59, "HISS": 1.16, "HSE06, relaxed": 0.72}, "standard_deviation": {"r²SCAN": 0.2, "HSE06": 0.19, "DD-PBE0": 0.2, "HISS": 0.23, "HSE06, relaxed": 0.2}, "least": {"r²SCAN": -0.63, "HSE06": 0.35, "DD-PBE0": 1.25, "HISS": 0.77, "HSE06, relaxed": 0.4}, "most": {"r²SCAN": -0.02, "HSE06": 0.92, "DD-PBE0": 1.84, "HISS": 1.43, "HSE06, relaxed": 0.97}}, "the level (+2/+1) over the valence edge, in eV": {"sites": 7, "mean": {"HSE06, relaxed": 0.98}, "standard_deviation": {"HSE06, relaxed": 0.37}, "least": {"HSE06, relaxed": 0.64}, "most": {"HSE06, relaxed": 1.64}}, "the level (+1/0) over the valence edge, in eV": {"sites": 8, "mean": {"HSE06, relaxed": 0.46}, "standard_deviation": {"HSE06, relaxed": 0.22}, "least": {"HSE06, relaxed": 0.16}, "most": {"HSE06, relaxed": 0.86}}, "the correlation energy U, which is the second electron's level less the first's, in eV": {"sites": 7, "mean": {"HSE06, relaxed": -0.53}, "standard_deviation": {"HSE06, relaxed": 0.49}, "least": {"HSE06, relaxed": -1.34}, "most": {"HSE06, relaxed": 0.19}}, "the formation energy at charge +2, in eV": {"sites": 7, "mean": {"r²SCAN": 3.48, "HSE06": 3.84, "DD-PBE0": 5.12, "HISS": 4.63, "HSE06, relaxed": 3.89}, "standard_deviation": {"r²SCAN": 0.2, "HSE06": 0.21, "DD-PBE0": 0.25, "HISS": 0.28, "HSE06, relaxed": 0.2}, "least": {"r²SCAN": 3.24, "HSE06": 3.58, "DD-PBE0": 4.75, "HISS": 4.22, "HSE06, relaxed": 3.65}, "most": {"r²SCAN": 3.74, "HSE06": 4.12, "DD-PBE0": 5.42, "HISS": 4.97, "HSE06, relaxed": 4.16}}, "the formation energy at charge +1, in eV": {"sites": 8, "mean": {"HSE06, relaxed": 2.2}, "standard_deviation": {"HSE06, relaxed": 0.19}, "least": {"HSE06, relaxed": 1.9}, "most": {"HSE06, relaxed": 2.52}}}